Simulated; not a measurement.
{"formula": "Sr3TeS2", "space_group": "Immm", "property": "effective masses", "method": {"name": "r²SCAN+rVV10 without spin–orbit coupling or phonons, as the bare bands' conductivity masses, averaged over each edge's carriers at 300 K", "program": "The DFT code and BoltzTraP2 26.3.1", "known_error": "In our tests against HSE06 with spin–orbit coupling, r²SCAN's mean masses were 8% off for the electrons of 12 semiconductors and 13% off for the holes of nine, which were mostly too light."}, "notes": ["A carrier's mass is the harmonic mean over directions.", "The distance to the next band is the least at one k-point, among the states within 0.1 eV of the edge.", "Spin–orbit coupling on its heavy atoms can change the masses markedly.", "Coordinates of k are in the reciprocal axes of the conventional cell.", "The remaining notes are on the crystal's structure and ground state.", "The gap in r²SCAN+rVV10 is typically 20 to 30% too narrow, by our tests.", "With spin–orbit coupling a gap in r²SCAN+rVV10 is usually too narrow, so it needn't be nearer the real one than the gap without."], "structure": {"cell": {"a": 4.384, "b": 6.296, "c": 13.246}, "sites": [["Sr", "2a", 0, 0, 0], ["Sr", "4i", 0, 0, 0.3176], ["Te", "2d", 0.5, 0, 0.5], ["S", "4j", 0.5, 0, 0.165]], "relaxed_in": "r²SCAN+rVV10", "starting_structure": "a calculated one from the Alexandria database"}, "values": {"electron_mass_mₑ": 0.41, "electron_masses_by_direction_mₑ": {"along b": 0.33, "along a": 0.46, "along c": 0.5}, "electron_density_of_states_mass_mₑ": 0.84, "effective_density_of_conduction_states_at_300_K_per_cm3": 1.9e+19, "conduction_bottom_at": "zone-boundary point k = (0.5, 0, 0.5)", "distance_to_the_next_conduction_band_eV": 0.52, "hole_mass_mₑ": 0.57, "hole_masses_by_direction_mₑ": {"along a": 0.27, "along c": 1.1, "along b": 1.6}, "hole_density_of_states_mass_mₑ": 0.73, "effective_density_of_valence_states_at_300_K_per_cm3": 1.6e+19, "valence_top_at": "Γ", "distance_to_the_next_valence_band_eV": 0.24}, "ground_state": {"method": "r²SCAN+rVV10", "program": "dft", "energy_above_hull_meV_per_atom": 55, "magnetic_order": "none"}, "run_times": {"this_property": ["r²SCAN+rVV10 single point with band energies (6 atoms, 48 k-points, bands at 65 k-points): 11 s on 4 vCPUs (AMD EPYC).", "r²SCAN+rVV10 single point with band energies, 5 runs (6 atoms, 48 k-points): from 8 s (bands at 257 k-points) to 11 s (bands at 251 k-points) on 16 vCPUs (AMD EPYC), summing to 46 s.", "BoltzTraP2, band interpolation and Boltzmann transport (6 atoms, 5 bands, 753 irreducible k-points): 29 s on 4 vCPUs (AMD EPYC).", "Together these used 15 vCPU-minutes."]}}